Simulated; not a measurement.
{"formula": "La2AgZn4Al3", "space_group": "P-4m2", "property": "optical response and colour of a metal", "method": {"name": "r²SCAN", "program": "dft", "known_error": "In our tests on 21 metals, its reflectance near 633 nm missed the measured one by 4 percentage points in the median, but by 19 to 28 in copper, TiN and AuAl₂, and in an earlier test by 38 in VN."}, "notes": ["The spectrum is that of independent particles, without local fields or spin–orbit coupling. The free electrons' damping isn't calculated, but taken as 0.1 eV. The transitions between bands are smeared by 0.1 eV, and their lifetimes, which would smooth peaks and dips, are left out.", "A reflectance is a flat surface's at normal incidence, and the colour is that of its mirror reflection in daylight. They and ε are means over polarisations. The film is free-standing and has that mean ε, and the sunlight is AM1.5G. The sphere is far smaller than the wavelength, and a value for a range is a mean over photon energy.", "r²SCAN misplaces the f levels of La, so the transitions from or to them are unreliable.", "The lowest plasmon is taken as the first energy at which ε₁ rises through zero with an ε₂ under 2, or under 5 if that zero is sharp. The strongest peak of energy loss can lie far higher. Over 8 eV ε₁ often grazes zero, so the plasmon can be many eV wide, and another zero could have counted. Its energy hasn't been tested against measurement."], "values": {"unscreened_plasma_energy_of_free_electrons_eV": 4.48, "least_unscreened_plasma_energy_over_polarisations_eV": 4.21, "polarisation_of_plasmon_and_onset": "none, as they are those of the mean ε", "lowest_plasmon_eV": 12.71, "interband_onset_eV": null, "reflectance_percent": {"450 nm": 55, "550 nm": 57, "633 nm": 57, "650 nm": 57}, "permittivity_at_633_nm": {"ε1": -2.9, "ε2": 23}, "interband_ε2": {"0.5 eV": 70, "0.75 eV": 36, "1 eV": 25, "1.25 eV": 23, "1.5 eV": 23, "2 eV": 21, "3 eV": 12, "5 eV": 8.6}, "plasmonic_quality_−ε1/ε2_at_633_nm": 0.13, "colour_CIELAB": {"L*": 80, "a*": -1, "b*": 2, "C*": 2}, "sunlight_absorbed_by_an_opaque_piece_percent": 40, "daylight_through_a_10_nm_film_percent": 23, "width_of_hyperbolic_range_eV": 0.0, "absorption_of_a_small_sphere_in_water_um2_per_um3": {"400 to 700 nm": 17, "700 to 1350 nm": 5.9}, "mean_interband_ε2_from_800_to_2500_nm": 31}, "structure": {"cell": {"a": 4.365, "c": 10.622}, "sites": [["La", "2g", 0, 0.5, 0.2561], ["Ag", "1a", 0, 0, 0], ["Zn", "1c", 0.5, 0.5, 0.5], ["Zn", "1d", 0, 0, 0.5], ["Zn", "2g", 0, 0.5, 0.8655], ["Al", "1b", 0.5, 0.5, 0], ["Al", "2g", 0, 0.5, 0.6295]], "relaxed_in": "r²SCAN", "starting_structure": "a calculated one from the Alexandria database"}, "ground_state": {"method": "r²SCAN", "program": "dft", "energy_above_hull_meV_per_atom": 39, "magnetic_order": "none"}, "notes_on_the_results": {"notes": ["The free electrons' plasma energy is 4.48 eV (4.6 across c and 4.2 along c). The mean ε₁ first rises through zero at 1.74 eV, but with an ε₂ of 21 that is too damped to count as a plasmon. The lowest zero that is sharp, or has little loss, is the plasmon at 12.71 eV.", "The mean ε₂ of the transitions between bands is already over 1 at 0.3 eV, the lowest energy that is looked at, so no onset is given. A clear window, in which it stays under 1 just above the plasmon, is looked for only where the plasmon lies under 5 eV.", "At 633 nm, depending on the polarisation, it reflects 60% across c and 51% along c, a contrast of 9 points.", "The absorption of a small sphere of it in water has no strong, clear peak between 0.5 and 5 eV, but rises to 61 μm² per μm³ by 5 eV. The sphere's plasmon needs ε₁ near −3.5 and a small ε₂.", "From 1.64 eV to 1.87 eV, ε₁ is negative for one polarisation and positive for another, and that is the widest of several such stretches. But to count as hyperbolic it has to be larger in size than ε₂ in both, and no such range is 0.05 eV wide. Within that stretch it comes nearest at 1.76 eV, where ε is 2.7 + 24i across c and −4.4 + 15i along c."]}, "run_times": {"this_property": ["r²SCAN single point with independent-particle optics (10 atoms, 294 k-points, 147-point k-mesh for the optics, 134 bands, k·p interpolation between the k-points): 88 s on 4 vCPUs (AMD EPYC)."]}}